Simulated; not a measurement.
{"formula": "Sr5N2Se2", "space_group": "C2/m", "property": "band gap", "method": {"name": "HSE06, without phonons or spin–orbit coupling, but for the values that name the coupling", "program": "dft", "known_error": "In our tests on 150 semiconductors to which it gave 1 to 4 eV, HSE06 missed the measured gap by 0.3 eV on average, and was up to about 1 eV too narrow in ionic ones."}, "notes": ["Coordinates of k are in the reciprocal axes of the conventional cell."], "values": {"band_gap_eV": 1.55, "gap_type": "indirect", "valence_top_at": "zone-boundary point k = (0, 0, 0.5)", "conduction_bottom_at": "Γ", "least_direct_gap_eV": 1.74, "least_direct_gap_at": "Γ", "band_gap_with_spin_orbit_eV": 1.55}, "structure": {"cell": {"a": 14.124, "b": 5.053, "c": 8.008, "beta": 124.79}, "sites": [["Sr", "2a", 0, 0, 0], ["Sr", "4i", 0.1185, 0, 0.7313], ["Sr", "4i", 0.3494, 0, 0.6105], ["N", "4i", 0.1138, 0, 0.4171], ["Se", "4i", 0.3782, 0, 0.0389]], "relaxed_in": "r²SCAN+rVV10", "starting_structure": "a calculated one from the Alexandria database"}, "ground_state": {"method": "r²SCAN+rVV10", "program": "dft", "energy_above_hull_meV_per_atom": 67, "band_gap_eV": 1.0, "magnetic_order": "none"}, "notes_on_the_results": {"notes": ["Spin–orbit coupling doesn't change the gap in r²SCAN on this structure, and so is taken not to change HSE06's."]}, "run_times": {"this_property": ["HSE06 single point with band energies (9 atoms, 72 k-points, bands at 2 k-points): 20 s on 16 vCPUs (AMD EPYC).", "r²SCAN single point, 2 runs (9 atoms): 7 s (45 k-points) and 19 s (192 k-points) on 4 vCPUs (AMD EPYC).", "r²SCAN single point with band energies, 3 runs (9 atoms, 45 k-points): from 10 s (bands at 10 k-points) to 18 s (bands at 90 k-points) on 4 vCPUs (AMD EPYC), summing to 39 s.", "r²SCAN+SOC single point with band energies (9 atoms, 45 k-points, with a search for the band edges over many further k-points): 11 s on 16 vCPUs (AMD EPYC).", "Together these used 13 vCPU-minutes.", "Of these, the runs added for a study of the band edges with spin–orbit coupling (methods run: r²SCAN, r²SCAN+SOC) used 7.3 vCPU-minutes.", "A calculation may also rest on runs that weren't added for it."]}}